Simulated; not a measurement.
{"step": "Ru(C6H6)(chd)* → Ru(cyclo[CCHCHCHCHCH])(chd)* + H*", "covered_by": "chd*, 2 in the cell, or 1.2 a nm²", "abbreviations": {"chd": "1,3-cyclohexadiene, C6H8", "C6H6": "benzene, C6H6"}, "face": "RuAl(100)", "about": "Part of a network of reactions for the thermal atomic layer deposition of RuAl on itself. The slab was cut from the crystal at rev-vdW-DF2's lattice (a = 2.993 Å), and is 8.8 Å thick, with its lowest 57% of atoms held and Al outermost. In rev-vdW-DF2 it had the lowest surface energy of 8 endings of 5 low-index faces that aren't polar, each in its smallest cell, at chemical potentials midway between those of the film's equilibria with its two neighbouring solids. In rev-vdW-DF2's tests of this slab with Cl, CO and an adatom, a finer k-mesh than the energies' moved an energy of adsorption by up to 0.02 eV (0.9%), a wider cell (where the site was the same) by 0.02 eV (0.9%), and more held layers by 0.02 eV (1.2%), where the percentages are of those energies' mean size.", "method": "Plane-wave PAW DFT in our DFT code. rev-vdW-DF2 made the structures and vibrations, from starts that learned potentials proposed, and r²SCAN+rVV10, optB88-vdW and RPBE are single points on those structures. optB88-vdW is close kin to rev-vdW-DF2, so their agreement shows little. RPBE has no dispersion, so it binds large fragments too weakly, to the slab and to each other. A star marks what is adsorbed. Energies are electronic, with no zero-point energy unless they say so. PET-MAD ran with D3 dispersion. The slab is Al72Ru54, with its lowest 72 atoms held, in a cell of 1.61 nm² by 27.5 Å, with a dipole correction. Its k-mesh is 2×2 shifted for structures and 3×3 for energies, which are extrapolated from a Gaussian smearing of 0.2 eV. Each energy had a search for lower electronic states. rev-vdW-DF2's also tested for a magnet, and the other methods have spin only where it found one. In a bond or a structure the slab's atoms are marked (s) and the layer's (l), and z is from the slab's highest atom under the layer alone. Atoms count as bonded within 1.22 times the sum of their covalent radii plus 0.1 Å, and hollows of different stacking aren't told apart. Wavenumbers are with the slab held still, so by the reduced mass the stretch of a bond to one of its atoms is too low, by up to about half where that atom is much the lighter. The layer is held still too, so the stretch of a heavy atom's bond to one of its light atoms can be several times too low. The layer's copies are spectators, and whatever the equation names is added to them. Every structure has that same count, which stay whole on the slab but are arranged anew, and its energy is taken against the layer alone, as its own search arranged it, which needn't be the lowest way. What is added can squeeze the spectators into the rest of a small cell, which can cost more than on a wide face at this coverage. Only a metal atom that is added, bare or in a complex, may bond to spectators, and not if one of its ligands is their like. Any other bond to one counts as another species, and so as another step. Whether such a layer would form, or last at a process's temperature, isn't tested here. Each reactant and product is at its lowest found, in a cell of its own with the whole layer. But Ru(C6H6)(chd)* was sought by landing the free molecule, so a lower form may lie behind a barrier. A path may pass through such a form, and the values still count from the given one.", "the_layer_alone_in_rev-vdW-DF2": {"copies_by_their_bonds": {"C to 1 Al (×3)": 2}}, "search": "The learned potential PET-MAD began 18 scans and 40 guesses with the bonds half made, tried tops in 64 further arrangements of the spectators, and refined the lowest. DFT tried 3 of its lowest paths, and a lower one may exist. Moves between sites, of the spectators too, are taken to be faster than the step.", "known_errors": ["Against 15 barriers of small molecules on Ru, Rh, Ir and NiAl, derived from measurements (three are those of functionals that match molecular beams, one of them RPBE), the mean absolute error was 0.41 eV (46% of the mean size) in rev-vdW-DF2, 0.50 (55%) in r²SCAN+rVV10, 0.35 (39%) in optB88-vdW and 0.16 (18%) in RPBE. On average rev-vdW-DF2 put the 7 from the gas 0.56 eV (77%) too low, the 5 splittings on the surface 0.29 eV (31%) too low and the 3 recombinations 0.28 eV (22%) too high. In rev-vdW-DF2, 29 differences between them of over 0.2 eV (0.87 on average) were 58% off, and 86% had the right sign. So rev-vdW-DF2 missed our pass mark (0.2 eV and 25%, with differences under 50% off and 85% right in sign). RPBE met it. Trends between faces are barely tested. No measured case had a halogen, a precursor or a large ligand, or was on Mo or a silicide.", "In all 26 whole reactions that were checked against tabulated enthalpies (of metal halides, carbonyls and RuO₄), all four methods put the way from the gaseous precursor to the film too far uphill, by a mean 1.6 to 1.9 eV a molecule (47% to 57% of the mean size). Their spread doesn't show this error, and how it's shared among the steps is unknown.", "That check is of clean faces. Among spectators only two values were checked, water's binding among O on Ru and CO's barrier to burning among O on Rh (with 0.44 of a layer, against the measured 0.5), and the mean absolute error was 0.18 eV (20% of the mean size) in rev-vdW-DF2, 0.33 (37%) in r²SCAN+rVV10, 0.18 (21%) in optB88-vdW and 0.27 (30%) in RPBE. These are too few for a pass.", "A lower arrangement may exist. A fragment that is no step's reactant has seldom had such a start.", "Of 161 random states and tops on covered faces, a search twice as long from another seed found one lower by over 0.1 eV for 29 (18%), by 1.12 eV at most, and only a higher one for 25. It found one for 1 of the 2 that had none.", "In 14 random cases with no spin in the narrower cells, VASP's r²SCAN+rVV10 gave the saddles' heights over their two ends within 0.008 eV of this program's on average (1.0% of their mean size), and 0.04 eV at worst."], "outcome": "The top is a saddle that was converged on DFT's forces, with a negative curvature along its mode. DFT relaxations from its two sides gave the structures before and after it. Those could stop at 0.05 eV/Å, so either may be a shelf and no true minimum.", "top_above_the_reactants_eV": {"covered": {"rev-vdW-DF2": 0.7, "r²SCAN+rVV10": 0.93, "optB88-vdW": 0.69, "RPBE": 1.34, "range": "0.65 eV, 71% of their mean size (0.24 eV without RPBE)"}, "clean": {"rev-vdW-DF2": 0.66, "r²SCAN+rVV10": 0.87, "optB88-vdW": 0.67, "RPBE": 1.18}}, "top_above_the_free_molecule_eV": {"covered": {"rev-vdW-DF2": -0.09, "r²SCAN+rVV10": 0.09, "optB88-vdW": -0.25, "RPBE": 1.66, "range": "1.91 eV, 366% of their mean size (0.34 eV without RPBE)", "signs": "differ"}, "clean": {"rev-vdW-DF2": 0.03, "r²SCAN+rVV10": 0.19, "optB88-vdW": -0.08, "RPBE": 1.39}}, "rise_of_the_top_from_the_clean_face_eV": {"rev-vdW-DF2": -0.11, "r²SCAN+rVV10": -0.1, "optB88-vdW": -0.18, "RPBE": 0.27, "range": "0.45 eV, 273% of their mean size (0.08 eV without RPBE)", "signs": "differ, but only by RPBE's"}, "rates": {"about": "By transition-state theory, at kT/h over the highest in free energy of the top and the two sides, with no tunnelling, diffusion or count of equivalent paths. Where two fragments meet, a constant is per site, and is to be multiplied by both coverages. The adsorbate's atoms vibrate harmonically on a rigid slab, with imaginary modes and those under 50 cm⁻¹ raised to that, which understates the entropy of what is loosely bound. They leave out the layer's own vibrations and the entropy of its arrangements. The products apart have no energy here, so no rise to them is counted.", "°C": [200, 300, 400], "forward": {"rev-vdW-DF2_zero_point_change_to_the_top_eV": -0.2, "rev-vdW-DF2_prefactor_over_the_top_at_300_°C_per_s": "2.9e+11", "log10_rate_constant_per_s": {"rev-vdW-DF2": [6.2, 7.1, 7.8], "r²SCAN+rVV10": [3.7, 5.1, 6.1], "optB88-vdW": [6.3, 7.2, 7.9], "RPBE": [-0.7, 1.5, 3.0], "range": [7.0, 5.7, 4.9], "range_without_RPBE": [2.6, 2.1, 1.8]}}, "from_the_gas": {"about": "Of an ideal gas that is trapped at every collision, and then either leaves or takes this step, on 15 sites a nm². It assumes a free way to where the path begins, which may be a ready hole in the layer, so the real chance may be orders of magnitude lower.", "collisions_per_site_and_s_at_10_Pa": [5000.0, 4600.0, 4200.0], "log10_chance_per_collision_if_the_way_in_is_free": {"rev-vdW-DF2": [-3.4, -3.7, -3.9], "r²SCAN+rVV10": [-5.2, -5.2, -5.2], "optB88-vdW": [-1.6, -2.2, -2.6], "RPBE": [-22.0, -19.1, -16.9], "range": [20.4, 16.9, 14.3], "range_without_RPBE": [3.6, 3.0, 2.6]}}}, "in_rev-vdW-DF2": {"apart": {"Ru(C6H6)(chd)*": "no bond to the slab"}, "along_the_path": {"before": {"eV_against_the_top_on_the_structures_mesh": -0.09, "parting_C24–H25_Å": 1.21, "bonded": "C to 1 Al (×2)"}, "top": {"eV_against_the_top_on_the_structures_mesh": 0.0, "parting_C24–H25_Å": 1.55, "bonded": "C to 1 Al (×2)"}, "after": {"eV_against_the_top_on_the_structures_mesh": -0.46, "parting_C24–H25_Å": 3.05, "bonded": "C to 1 Al (×2); H to 1 Al"}}, "at_the_top": {"bonds_to_the_slab_Å": {"C22–Al(s)": [2.02], "C24–Al(s)": [2.08]}, "own_bonds_Å": {"Ru1–C2": 2.18, "Ru1–C4": 2.15, "C2–C4": 1.44, "Ru1–C6": 2.18, "C4–C6": 1.43, "C6–C8": 1.52, "C8–C11": 1.54, "Ru1–C14": 2.24, "C2–C14": 1.42, "C11–C14": 1.52, "Ru1–C16": 2.23, "Ru1–C18": 2.21, "C16–C18": 1.42, "Ru1–C20": 2.27, "C18–C20": 1.42, "C20–C22": 1.5, "Ru1–C24": 2.36, "C22–C24": 1.54, "Ru1–H25": 1.72, "Ru1–C26": 2.19, "C16–C26": 1.44, "C24–C26": 1.44}, "bader_charge_e": -1.51, "bader_charges_e": {"Ru1": 0.57, "C2": -0.14, "C4": -0.15, "C6": -0.1, "C8": 0.06, "C11": 0.06, "C14": -0.09, "C16": -0.1, "C18": -0.09, "C20": -0.12, "C22": -0.54, "C24": -0.58, "C26": -0.12}, "work_function_eV": {"the_layer_alone": 3.52, "with_it": 3.43}, "wavenumbers_cm-1": "744i 40 41 62 79 89 102 125 155 211 233 263 296 322 355 371 389 457 470 484 522 559 586 606 616 626 728 777 785 797 806 829 840 851 878 881 885 907 909 939 971 974 992 994 1008 1038 1043 1063 1107 1123 1128 1161 1163 1198 1220 1250 1297 1310 1314 1346 1383 1406 1408 1420 1439 1447 1453 1576 2744 2890 2905 2943 2964 3006 3013 3017 3030 3052 3054 3056 3093", "to_the_nearest_spectators_Å": ["H27–H(l) 1.96", "H21–H(l) 2.33"], "structure_Å": "Ru1 0.00 0.00 3.02; C2 -0.38 2.15 2.97; H3 0.02 2.80 2.18; C4 -1.61 1.41 2.81; H5 -2.19 1.47 1.89; C6 -1.92 0.54 3.90; H7 -2.73 -0.18 3.73; C8 -1.75 1.00 5.33; H9 -1.78 0.13 6.01; H10 -2.61 1.64 5.61; C11 -0.42 1.77 5.50; H12 0.23 1.26 6.24; H13 -0.60 2.78 5.91; C14 0.32 1.89 4.18; H15 1.34 2.26 4.26; C16 1.33 -1.21 4.34; H17 1.65 -0.90 5.33; C18 0.09 -1.89 4.15; H19 -0.58 -2.03 5.00; C20 -0.28 -2.25 2.82; H21 -1.28 -2.68 2.67; C22 0.82 -2.50 1.83; H23 1.46 -3.36 2.13; C24 1.66 -1.21 1.86; H25 0.55 -0.23 1.40; C26 2.05 -0.76 3.17; H27 2.87 -0.06 3.33; Al(s) 0.35 -2.90 -0.09; Al(s) 2.43 -0.82 -0.04; H(l) 3.04 1.81 2.77; H(l) -3.56 -2.25 2.46"}}, "notes": ["In RPBE the reactant lies above the free molecule at this structure, so barriers and rates from that state mean little there."], "doubts": ["The barrier to getting through the layer from the gas has no estimate here, and may be what limits this step."], "run_times": ["a search for a fragment's layers with the learned potential PET-MAD (252 atoms): 9,763 s on 16 vCPUs (AMD EPYC).", "anneals by molecular dynamics, and relaxations with a learned potential, and not DFT (154 atoms): 64 s on one shared H100.", "relaxations with a learned potential, and not DFT (154 atoms): 2 s on one shared H100.", "rev-vdW-DF2 relaxation of a slab in our DFT code, 4 runs (154 atoms): 244 to 289 s each on 16 vCPUs (AMD EPYC).", "rev-vdW-DF2 single point on a slab in our DFT code, with a search for lower electronic states, 2 runs (154 atoms): 140 to 411 s each on 16 vCPUs (AMD EPYC, Intel Xeon).", "a search for a fragment's poses with the learned potential PET-MAD (153 atoms): 1,210 s on 16 vCPUs (AMD EPYC).", "a search for a step's saddles with the learned potential PET-MAD, 2 runs (153 to 181 atoms): 2,728 to 4,751 s each on 16 vCPUs (AMD EPYC, Intel Xeon).", "a search for a fragment's poses among spectators with the learned potential PET-MAD (181 atoms): 608 s on 16 vCPUs (AMD EPYC).", "rev-vdW-DF2 search for a saddle and its ends in our DFT code, with the learned potential PET-MAD choosing the steps (181 atoms): 3,279 s on 16 vCPUs (Intel Xeon).", "r²SCAN+rVV10 single point on a slab in our DFT code, with a search for lower electronic states, 2 runs (154 to 181 atoms): 384 to 478 s each on 16 vCPUs (AMD EPYC, Intel Xeon).", "optB88-vdW single point on a slab in our DFT code, with a search for lower electronic states, 2 runs (154 to 181 atoms): 100 to 284 s each on 16 vCPUs (AMD EPYC, Intel Xeon).", "RPBE single point on a slab in our DFT code, with a search for lower electronic states, 2 runs (154 to 181 atoms): 67 to 97 s each on 16 vCPUs (AMD EPYC).", "a run of our DFT code that needed more memory (181 atoms): 283 s on 16 vCPUs (AMD EPYC).", "rev-vdW-DF2 single point on a slab in our DFT code, with a search for lower electronic states (181 atoms): 412 s on 32 vCPUs (Intel Xeon).", "rev-vdW-DF2 force constants of an adsorbate by finite differences in our DFT code, 5 runs (181 atoms): 1,086 to 2,760 s each on 16 vCPUs (AMD EPYC, Intel Xeon)."]}